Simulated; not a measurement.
{"film": "amorphous In–Ga oxide (In:Ga = 2:1)", "defect": "one added H", "method": "Plane-wave PAW DFT in VASP 6.6.1, with the potentials In_d, Ga_d_GW, Zn, O and H, at 450 eV, in a periodic amorphous cell of about 72 metal atoms, made self-consistent at the one k-point (¼, ¼, ¼). Each run begins with a rough one in PBEsol, which in a charged cell gives a BRMIX warning, as it starts from neutral atoms. Every run is a single point at a structure that r²SCAN relaxed in our DFT code, in a cell that a learned potential had quenched. A defect's structure is a minimum from a search about one site. It needn't be the lowest there, nor its charge the stable one. The cell has one defect for about 100 O, and a uniform background cancels any charge. Its O are matched to the perfect film's by the least movement, which also names any vacant site, and a distance from the defect is from the nearest of that site and its H. The O K edge is the absorption of X-rays by one O's 1s electron, in the dipole approximation, as the mean of three polarisations. The cell is made self-consistent, without spin, with a whole 1s electron or half of one taken from that O and from the cell, in the meta-GGA r²SCAN or LAK. With that density held, the empty levels are found at four special k-points. A line's energy is its level, plus the cost in total energy of the whole hole in the same functional, plus one constant for each method, which puts crystalline ZnO's highest peak at 537.6 eV, the median of seven published spectra, which span 1.1 eV. Lines are Gaussians, 1 eV wide at half height, and there are no vibrations or excitations of a second electron. Everything is for 528 to 548 eV. The edge is where the cross-section first reaches 0.25 Mb, the mean energy is weighted by it, and a peak is a maximum that stands out by 3% of the highest. An initial-state shift is the depth of r²SCAN's 1s level with no hole, less the mean in the perfect cell. For that, the levels of the half of the atoms that lie furthest from the defect are aligned with the perfect cell's. The O is the hydroxyl's, or at a vacancy the one within 4 Å whose level the vacancy changes most, up or down. It's compared with the O at the same site of the perfect film. A film's spectrum would be the mean over all its O. The initial-state shifts aren't corrected for the charged defect's periodic images or background. In, Ga and Zn count as bonded to O within 2.65, 2.35 and 2.5 Å, and to H within 2.45, 2.2 and 2.25, and H to O within 1.3.", "film's_making": "The film is modelled by 8 cubic, periodic and stoichiometric cells of 180 atoms, with no surface and no hydrogen of their own. A learned potential cooled each from a melt, at 10 K/ps from 1,900 to 700 K, at no pressure. r²SCAN relaxed the cells to zero pressure, though a cube keeps a shear stress of about 1 GPa, and aged them: it put a vacancy (neutral, and +2) or a proton at each O, or a hydride beside each metal atom, relaxed, undid that and relaxed again, and kept any form that was over 0.04 eV lower with no O–O or metal–metal bond. A wider search can still find lower ones. A sputtered or ALD film isn't made so, and its structure may differ.", "known_errors": "At three sites in r²SCAN with a whole hole, a 3×3×3 mesh in place of the four k-points changed the cross-section by 1% on average, and moved the edge and peaks by at most 0.1 eV, though a faint peak can come or go. No larger cell was tried, and no second code has repeated a spectrum.", "lab_check": "Six measured peaks of crystalline β-Ga₂O₃, In₂O₃ and Mg(OH)₂ were compared with our nearest ones. On the scale that we had fixed beforehand, from the highest peaks of ZnO and MgO, r²SCAN's with a whole hole were 1.0 eV off on average, or 30% of the peaks' spacing, which misses our bar of 15%. That matched different peaks of MgO, so after seeing the spectra we set the scale here on ZnO alone. On it the miss is 0.5 eV (15%) with a whole hole in either functional, which is no fresh test. Half a hole does as well on the oxides, but gives no separate first peak in the hydroxide. The heights weren't checked, and we found no measured spectrum of a film like these or of a defect.", "series": "O K edges: added H atoms in amorphous In–Ga oxide (In:Ga = 2:1)", "cell": {"name": "cell 3, site 146", "atoms_with_no_defect": "In48 Ga24 O108", "side_Å": 13.19, "film's_density_g/cm³": 6.44}, "charge": "+1", "hydrogen_is": "a hydroxyl", "atoms_within_4_Å_of_the_defect_or_described_below,_by_their_numbers_in_this_cell,_xyz_in_Å": "H 180: 0.00 0.00 0.00; O 90: -0.90 -0.16 -0.34; O 86: 1.89 -0.59 0.41; O 89: -0.61 0.50 2.39; Ga 64: -1.97 -0.47 1.61; In 8: -1.19 -2.28 -0.79; In 47: 2.01 -0.93 -1.67; In 42: -2.20 1.62 -0.80; O 131: 1.57 2.28 0.81; O 72: -0.86 -2.27 1.65; O 79: 0.89 -2.67 -0.95; O 99: 1.95 1.15 -2.00; Ga 52: 2.75 0.88 1.07; In 21: 0.79 2.78 -1.18; In 41: 1.40 -2.52 1.26; O 170: -0.75 1.89 -2.41; O 146: -1.01 3.02 0.29; O 176: -2.99 1.04 1.10; O 144: -2.96 -1.70 0.35; In 0: -0.26 2.58 2.29; In 7: 0.74 -0.27 3.74; O 109: 2.71 0.43 2.85", "O": "atom 90", "is": "a hydroxyl's O", "neighbours_(and_how_many_O_each_metal_has)": "In at 2.18 Å (6 O), Ga at 2.24 Å (6 O), In at 2.25 Å (6 O); H at 0.979 Å", "from_the_defect_Å": 0.98, "in_the_perfect_film": "Ga at 2.01 Å (6 O), In at 2.07 Å (6 O), In at 2.11 Å (6 O)", "moved_from_there_Å": 0.14, "initial-state_shift_in_r²SCAN_eV": 1.06, "of_which_the_change_from_the_perfect_film_eV": 1.6, "absorption_in_the_perfect_film": {"cross-section_in_Mb_at_every_0.5_eV_from_528_eV": {"r²SCAN, whole hole": "0.00 0.00 0.00 0.01 0.03 0.08 0.20 0.35 0.54 0.67 0.75 0.78 0.74 0.72 0.68 0.68 0.63 0.52 0.48 0.54 0.62 0.69 0.83 0.93 0.89 0.73 0.59 0.49 0.40 0.36 0.34 0.34 0.32 0.32 0.32 0.32 0.33 0.32 0.34 0.36 0.37", "r²SCAN, half a hole": "0.00 0.00 0.01 0.02 0.06 0.13 0.23 0.36 0.53 0.70 0.82 0.81 0.78 0.78 0.81 0.80 0.68 0.57 0.55 0.58 0.61 0.73 1.00 1.21 1.16 0.97 0.78 0.63 0.54 0.49 0.45 0.42 0.40 0.38 0.37 0.37 0.35 0.37 0.40 0.42 0.42", "LAK, whole hole": "0.00 0.00 0.00 0.01 0.03 0.09 0.21 0.36 0.53 0.66 0.73 0.76 0.73 0.71 0.69 0.68 0.61 0.50 0.46 0.52 0.59 0.65 0.77 0.88 0.86 0.72 0.59 0.50 0.41 0.37 0.35 0.34 0.32 0.31 0.32 0.32 0.33 0.32 0.33 0.35 0.36"}, "peaks_in_eV_(and_Mb)": {"r²SCAN, whole hole": "533.4 (0.79), 539.6 (0.93)", "r²SCAN, half a hole": "533.2 (0.83), 539.6 (1.22)", "LAK, whole hole": "533.4 (0.76), 539.7 (0.89)"}, "edge_eV": {"r²SCAN, whole hole": 531.18, "r²SCAN, half a hole": 531.08, "LAK, whole hole": 531.15}, "mean_energy_eV": {"r²SCAN, whole hole": 538.44, "r²SCAN, half a hole": 538.63, "LAK, whole hole": 538.45}}, "absorption_with_the_defect": {"cross-section_in_Mb_at_every_0.5_eV_from_528_eV": {"r²SCAN, whole hole": "0.00 0.00 0.00 0.00 0.00 0.00 0.00 0.00 0.01 0.03 0.10 0.23 0.41 0.62 0.83 1.00 1.22 1.47 1.36 1.03 0.83 0.76 0.78 0.81 0.77 0.72 0.67 0.62 0.56 0.50 0.46 0.43 0.37 0.34 0.32 0.32 0.31 0.31 0.32 0.31 0.32", "r²SCAN, half a hole": "0.00 0.00 0.00 0.00 0.00 0.00 0.00 0.00 0.02 0.06 0.14 0.24 0.36 0.51 0.65 0.68 0.69 0.89 1.19 1.19 0.94 0.85 1.03 1.19 1.14 1.07 1.01 0.91 0.79 0.70 0.64 0.54 0.46 0.43 0.43 0.41 0.39 0.38 0.36 0.35 0.36", "LAK, whole hole": "0.00 0.00 0.00 0.00 0.00 0.00 0.00 0.00 0.01 0.03 0.08 0.20 0.37 0.60 0.86 1.09 1.28 1.45 1.35 1.01 0.80 0.73 0.72 0.74 0.72 0.69 0.65 0.60 0.56 0.52 0.46 0.45 0.41 0.36 0.33 0.32 0.31 0.30 0.31 0.31 0.31"}, "peaks_in_eV_(and_Mb)": {"r²SCAN, whole hole": "536.6 (1.48), 539.5 (0.81)", "r²SCAN, half a hole": "537.2 (1.24), 539.5 (1.19)", "LAK, whole hole": "536.6 (1.46)"}, "edge_eV": {"r²SCAN, whole hole": 533.56, "r²SCAN, half a hole": 533.56, "LAK, whole hole": 533.66}, "mean_energy_eV": {"r²SCAN, whole hole": 539.25, "r²SCAN, half a hole": 539.91, "LAK, whole hole": 539.27}}, "change_from_the_perfect_film_eV": {"edge": {"r²SCAN, whole hole": 2.38, "r²SCAN, half a hole": 2.47, "LAK, whole hole": 2.52}, "mean energy": {"r²SCAN, whole hole": 0.81, "r²SCAN, half a hole": 1.27, "LAK, whole hole": 0.83}}, "run_times": ["r²SCAN ground state, with core levels and field gradients, in VASP, 2 runs (180 to 181 atoms): 1,094 to 1,109 s each on 16 vCPUs (AMD EPYC, Intel Xeon).", "r²SCAN single point with a core hole, and its absorption at that density, in VASP, 2 runs (180 to 181 atoms): 2,430 to 2,630 s each on 16 vCPUs (AMD EPYC).", "r²SCAN single point with half a core hole, and its absorption at that density, in VASP, 2 runs (180 to 181 atoms): 2,552 to 3,476 s each on 16 vCPUs (AMD EPYC).", "LAK single point with a core hole, and its absorption at that density, in VASP, 2 runs (180 to 181 atoms): 2,849 to 4,073 s each on 16 vCPUs (AMD EPYC).", "LAK ground state, with core levels and field gradients, in VASP, 2 runs (180 to 181 atoms): 1,078 to 1,171 s each on 16 vCPUs (AMD EPYC)."]}